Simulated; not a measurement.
{"series": "Ions by the loss of allyl from Rh(allyl)(CO)ₙ, in the gas", "what_changes": "the number of CO ligands, n", "about": "These values are gathered from the members' own records, and the series may have further members that aren't given here. A pair of members is compared in the methods that have both. The methods disagree on it if two put it in opposite orders, each by more than any stated margin, and it's otherwise too close to tell if one is within that margin. Signs are counted likewise. A percentage is null where the mean size is within the margin. Agreement between methods doesn't show that they're right.", "quantities": [{"quantity": "the threshold at 0 K of dissociative attachment, with the electron on what is lost, in eV", "methods_and_checks": ["A threshold is the least energy that an electron has to bring for the parts at rest, with no barrier or resonance calculated, and a negative one means that the step gives out energy. Single points in PySCF, in a triple-zeta basis with diffuse functions (quadruple zeta for CCSD(T)), on ωB97X-D3(BJ) structures, with a shared spin–orbit shift and, unless the value is vertical, zero-point energy. A member may never have been made. Each ion has the lowest form that any start reached. Other isomers weren't searched for, and may lie lower. Thresholds of attachment aren't checked against measurements."], "members": [{"member": "e⁻ + Rh(allyl) → Rh + allyl⁻", "note": "The doublet of Rh lies too close to its quartet to be sure of its spin. One determinant may give only part of the spin–orbit lowering of the free Rh, so thresholds that produce it may be too high.", "ωB97M-V": 2.56, "PBE0-D3(BJ)": 2.48, "r²SCAN-D4": 2.65, "B2GP-PLYP-D3(BJ)": 2.83, "CCSD(T)": 2.79}, {"member": "e⁻ + Rh(allyl)(CO) → Rh(CO) + allyl⁻", "note": "ωB97M-V is 0.36 eV from CCSD(T) for this value, so the main value is unsure.", "ωB97M-V": 2.22, "PBE0-D3(BJ)": 2.41, "r²SCAN-D4": 2.58, "B2GP-PLYP-D3(BJ)": 2.6, "CCSD(T)": 2.59}, {"member": "e⁻ + Rh(allyl)(CO)2 → Rh(CO)2 + allyl⁻", "ωB97M-V": 2.77, "PBE0-D3(BJ)": 2.77, "r²SCAN-D4": 2.83, "B2GP-PLYP-D3(BJ)": 3.04, "CCSD(T)": 3.01}, {"member": "e⁻ + Rh(allyl)(CO)3 → Rh(CO)3 + allyl⁻", "ωB97M-V": 1.82, "PBE0-D3(BJ)": 1.81, "r²SCAN-D4": 1.86, "B2GP-PLYP-D3(BJ)": 2.18}], "agreement": {"margin": 0.05, "all methods": {"on_each_member's_sign": {"agree": 4, "disagree": 0}, "on_each_pair's_order": {"agree": 6, "disagree": 0}}, "PBE0-D3(BJ) against ωB97M-V": {"on_each_member's_sign": {"agree": 4, "disagree": 0}, "on_each_pair's_order": {"agree": 6, "disagree": 0}, "mean_difference": 0.025, "mean_absolute_difference_as_percent_of_the_mean_size": 3.0, "mean_absolute_difference_in_changes_between_members_as_percent_of_their_mean_size": 25.7}, "r²SCAN-D4 against ωB97M-V": {"on_each_member's_sign": {"agree": 4, "disagree": 0}, "on_each_pair's_order": {"agree": 6, "disagree": 0}, "mean_difference": 0.137, "mean_absolute_difference_as_percent_of_the_mean_size": 5.9, "mean_absolute_difference_in_changes_between_members_as_percent_of_their_mean_size": 31.0}, "B2GP-PLYP-D3(BJ) against ωB97M-V": {"on_each_member's_sign": {"agree": 4, "disagree": 0}, "on_each_pair's_order": {"agree": 6, "disagree": 0}, "mean_difference": 0.32, "mean_absolute_difference_as_percent_of_the_mean_size": 13.7, "mean_absolute_difference_in_changes_between_members_as_percent_of_their_mean_size": 13.2}, "CCSD(T) against ωB97M-V": {"on_each_member's_sign": {"agree": 3, "disagree": 0}, "on_each_pair's_order": {"agree": 3, "disagree": 0}, "mean_difference": 0.28, "mean_absolute_difference_as_percent_of_the_mean_size": 11.1, "mean_absolute_difference_in_changes_between_members_as_percent_of_their_mean_size": 25.5}}}, {"quantity": "the threshold at 0 K of dissociative ionisation, in eV", "methods_and_checks": ["A threshold is the least energy that an electron has to bring for the parts at rest, with no barrier or resonance calculated, and a negative one means that the step gives out energy. Single points in PySCF, in a triple-zeta basis with diffuse functions (quadruple zeta for CCSD(T)), on ωB97X-D3(BJ) structures, with a shared spin–orbit shift and, unless the value is vertical, zero-point energy. A member may never have been made. Each ion has the lowest form that any start reached. Other isomers weren't searched for, and may lie lower. The check that follows covers only the members that are marked as within it. On 16 measured thresholds of dissociative ionisation (of halomethanes, three hydrides and three carbonyls), ωB97M-V is off by a mean of 0.25 eV (2.1%), which passes the limit of 3% that was set beforehand, as do its trends."], "members": [{"member": "e⁻ + Rh(allyl) → Rh⁺ + allyl + 2 e⁻", "note": "ωB97M-V is 0.55 eV from CCSD(T) for this value, so the main value is unsure. CCSD(T) is unsure, since its triples move it by 0.84 eV for this value. Its own record has more doubts.", "ωB97M-V": 10.16, "PBE0-D3(BJ)": 10.41, "r²SCAN-D4": 10.7, "B2GP-PLYP-D3(BJ)": 10.69, "CCSD(T)": 10.71}, {"member": "e⁻ + Rh(allyl)(CO) → Rh(CO)⁺ + allyl + 2 e⁻", "note": "ωB97M-V is 0.53 eV from CCSD(T) for this value, so the main value is unsure. CCSD(T) is unsure, since its triples move it by 0.88 eV for this value.", "ωB97M-V": 10.39, "PBE0-D3(BJ)": 10.6, "r²SCAN-D4": 10.86, "B2GP-PLYP-D3(BJ)": 11.04, "CCSD(T)": 10.92}, {"member": "e⁻ + Rh(allyl)(CO)2 → Rh(CO)2⁺ + allyl + 2 e⁻", "note": "The methods disagree on the spin of Rh(CO)2⁺: the triplet is lower in ωB97M-V, by up to 0.08 eV. The relaxed Rh(CO)2⁺ is taken as the singlet in every method. ωB97M-V is 0.36 eV from CCSD(T) for this value, so the main value is unsure.", "ωB97M-V": 10.91, "PBE0-D3(BJ)": 11.03, "r²SCAN-D4": 11.17, "B2GP-PLYP-D3(BJ)": 11.48, "CCSD(T)": 11.27}, {"member": "e⁻ + Rh(allyl)(CO)3 → Rh(CO)3⁺ + allyl + 2 e⁻", "ωB97M-V": 9.58, "PBE0-D3(BJ)": 9.72, "r²SCAN-D4": 9.92, "B2GP-PLYP-D3(BJ)": 10.27}], "agreement": {"margin": 0.05, "all methods": {"on_each_member's_sign": {"agree": 4, "disagree": 0}, "on_each_pair's_order": {"agree": 6, "disagree": 0}}, "PBE0-D3(BJ) against ωB97M-V": {"on_each_member's_sign": {"agree": 4, "disagree": 0}, "on_each_pair's_order": {"agree": 6, "disagree": 0}, "mean_difference": 0.18, "mean_absolute_difference_as_percent_of_the_mean_size": 1.8, "mean_absolute_difference_in_changes_between_members_as_percent_of_their_mean_size": 10.9}, "r²SCAN-D4 against ωB97M-V": {"on_each_member's_sign": {"agree": 4, "disagree": 0}, "on_each_pair's_order": {"agree": 6, "disagree": 0}, "mean_difference": 0.402, "mean_absolute_difference_as_percent_of_the_mean_size": 3.9, "mean_absolute_difference_in_changes_between_members_as_percent_of_their_mean_size": 23.0}, "B2GP-PLYP-D3(BJ) against ωB97M-V": {"on_each_member's_sign": {"agree": 4, "disagree": 0}, "on_each_pair's_order": {"agree": 6, "disagree": 0}, "mean_difference": 0.61, "mean_absolute_difference_as_percent_of_the_mean_size": 5.9, "mean_absolute_difference_in_changes_between_members_as_percent_of_their_mean_size": 13.3}, "CCSD(T) against ωB97M-V": {"on_each_member's_sign": {"agree": 3, "disagree": 0}, "on_each_pair's_order": {"agree": 3, "disagree": 0}, "mean_difference": 0.48, "mean_absolute_difference_as_percent_of_the_mean_size": 4.6, "mean_absolute_difference_in_changes_between_members_as_percent_of_their_mean_size": 25.3}}}, {"quantity": "the threshold at 0 K of dissociative attachment, with the electron on what remains, in eV", "methods_and_checks": ["A threshold is the least energy that an electron has to bring for the parts at rest, with no barrier or resonance calculated, and a negative one means that the step gives out energy. Single points in PySCF, in a triple-zeta basis with diffuse functions (quadruple zeta for CCSD(T)), on ωB97X-D3(BJ) structures, with a shared spin–orbit shift and, unless the value is vertical, zero-point energy. A member may never have been made. Each ion has the lowest form that any start reached. Other isomers weren't searched for, and may lie lower. Thresholds of attachment aren't checked against measurements."], "members": [{"member": "e⁻ + Rh(allyl) → Rh⁻ + allyl", "note": "One determinant may give only part of the spin–orbit lowering of the free Rh⁻, so thresholds that produce it may be too high.", "ωB97M-V": 2.05, "PBE0-D3(BJ)": 1.97, "r²SCAN-D4": 1.98, "B2GP-PLYP-D3(BJ)": 2.32, "CCSD(T)": 2.13}, {"member": "e⁻ + Rh(allyl)(CO) → Rh(CO)⁻ + allyl", "ωB97M-V": 1.86, "PBE0-D3(BJ)": 1.64, "r²SCAN-D4": 1.5, "B2GP-PLYP-D3(BJ)": 1.49, "CCSD(T)": 1.6}, {"member": "e⁻ + Rh(allyl)(CO)2 → Rh(CO)2⁻ + allyl", "ωB97M-V": 1.44, "PBE0-D3(BJ)": 1.16, "r²SCAN-D4": 0.94, "B2GP-PLYP-D3(BJ)": 0.98, "CCSD(T)": 1.26}, {"member": "e⁻ + Rh(allyl)(CO)3 → Rh(CO)3⁻ + allyl", "ωB97M-V": 0.15, "PBE0-D3(BJ)": -0.11, "r²SCAN-D4": -0.33, "B2GP-PLYP-D3(BJ)": -0.05}], "agreement": {"margin": 0.05, "all methods": {"on_each_member's_sign": {"agree": 3, "disagree": 1}, "on_each_pair's_order": {"agree": 6, "disagree": 0}}, "PBE0-D3(BJ) against ωB97M-V": {"on_each_member's_sign": {"agree": 3, "disagree": 1}, "on_each_pair's_order": {"agree": 6, "disagree": 0}, "mean_difference": -0.21, "mean_absolute_difference_as_percent_of_the_mean_size": 15.3, "mean_absolute_difference_in_changes_between_members_as_percent_of_their_mean_size": 10.5}, "r²SCAN-D4 against ωB97M-V": {"on_each_member's_sign": {"agree": 3, "disagree": 1}, "on_each_pair's_order": {"agree": 6, "disagree": 0}, "mean_difference": -0.352, "mean_absolute_difference_as_percent_of_the_mean_size": 25.6, "mean_absolute_difference_in_changes_between_members_as_percent_of_their_mean_size": 23.0}, "B2GP-PLYP-D3(BJ) against ωB97M-V": {"on_each_member's_sign": {"agree": 3, "disagree": 0, "too_close_to_tell": 1}, "on_each_pair's_order": {"agree": 6, "disagree": 0}, "mean_difference": -0.19, "mean_absolute_difference_as_percent_of_the_mean_size": 23.6, "mean_absolute_difference_in_changes_between_members_as_percent_of_their_mean_size": 38.6}, "CCSD(T) against ωB97M-V": {"on_each_member's_sign": {"agree": 3, "disagree": 0}, "on_each_pair's_order": {"agree": 3, "disagree": 0}, "mean_difference": -0.12, "mean_absolute_difference_as_percent_of_the_mean_size": 9.7, "mean_absolute_difference_in_changes_between_members_as_percent_of_their_mean_size": 55.7}}}]}